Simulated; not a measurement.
{"formula": "Li4AgCl6", "space_group": "Cc", "property": "magnetic ground state among collinear orders", "method": {"name": "r²SCAN", "program": "dft", "known_error": "On insulators without a U in our tests, it told rightly whether a magnet has a net moment or is an antiferromagnet in 124 of 135, missed measured ordered moments by 0.4 μB on average, and gave an order to 9 of 22 that really have none. Its competing phases and elements may have used any of our builds. Put on one zero, their energies agreed within 0.13 meV per atom in nine of ten, but about one magnetic run in fifty ended in another state."}, "notes": ["The moments are spins alone, and a site's is that within a sphere whose radius is about 0.4 of its atom's shortest bond.", "A label such as Cl3 counts that element's sites, in the structure's order."], "caution": "Some of these results are doubtful; see the notes after them.", "structure": {"cell": {"a": 10.794, "b": 6.894, "c": 12.66, "beta": 93.66}, "sites": [["Li", "4a", 0, 0.0241, 0], ["Li", "4a", 0.1496, 0.4631, 0.4984], ["Li", "4a", 0.1671, 0.1911, 0.7297], ["Li", "4a", 0.3498, 0.3009, 0.222], ["Ag", "4a", 0.5023, 0.1661, 0.7075], ["Cl", "4a", 0.0118, 0.0236, 0.8207], ["Cl", "4a", 0.0074, 0.2773, 0.5847], ["Cl", "4a", 0.1604, 0.2257, 0.0847], ["Cl", "4a", 0.1784, 0.4849, 0.3157], ["Cl", "4a", 0.3362, 0.3088, 0.582], ["Cl", "4a", 0.3452, 0.0158, 0.8092]], "relaxed_in": "r²SCAN", "starting_structure": "a calculated one from the Alexandria database"}, "values": {"magnetic_order": "antiferromagnetic", "kind_of_order_is_decided_in_this_method": true, "net_moment_μB_per_formula_unit": 0.0, "site_moments_μB": {"Ag": [0.39, -0.39], "Cl3": [0.11, -0.11], "Cl4": [0.11, -0.11], "Cl5": [0.1, -0.1], "Cl6": [0.15, -0.15]}, "list_of_orders": [{"order": "the ground state's order (spins opposed in none of the Ag–Ag pairs at 6.40 Å and all at 6.73 Å)", "energy_meV_per_magnetic_atom": -2.6}, {"order": "spins opposed in half of the Ag–Ag pairs at 6.40 Å and all at 6.73 Å", "energy_meV_per_magnetic_atom": -2.6}, {"order": "spins opposed in half of the Ag–Ag pairs at 6.40 Å and half at 6.73 Å", "energy_meV_per_magnetic_atom": -2.0}, {"order": "spins opposed in half of the Ag–Ag pairs at 6.40 Å and none at 6.73 Å", "energy_meV_per_magnetic_atom": -1.4}, {"order": "spins opposed in all of the Ag–Ag pairs at 6.40 Å and none at 6.73 Å", "energy_meV_per_magnetic_atom": -1.0}, {"order": "parallel spins", "energy_meV_per_magnetic_atom": 0}]}, "ground_state": {"method": "r²SCAN", "program": "dft", "energy_above_hull_meV_per_atom": 38}, "notes_on_the_results": {"notes": ["By their coarse meshes of k-points, the list's energies can be several meV off.", "Spins are parallel out to 6.40 Å, and opposed in all of the Ag–Ag pairs at 6.73 Å and in none at 6.89 Å. The spins form alternating (001) layers, 6.3 Å apart. With its spins parallel, the net moment is 1.00 μB per formula unit, which counts the spin outside the spheres too.", "This is the lowest state found from ten collinear starts. The list's distances and energies, per Ag, are from rougher runs with fewer k-points, on the structure relaxed from parallel spins. With the full k-points, and relaxed only where that promised a gain, this state lies 2.6 meV per Ag below parallel spins. Relaxing this order promised next to no gain, so its structure is the one to which the parallel start relaxed. The list leaves out further states, from −1.3 up.", "Without a U, the gap in r²SCAN of a compound with moments on an open d shell can be several times too narrow."]}}